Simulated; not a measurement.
{"formula": "Mn3TeO8", "space_group": "P1", "property": "effective masses", "method": {"name": "r²SCAN+U without spin–orbit coupling or phonons, as the bare bands' conductivity masses, averaged over each edge's carriers at 300 K", "program": "The DFT code and BoltzTraP2 26.3.1", "known_error": "We have no test on magnets, whose masses depend strongly on the functional and the U."}, "notes": ["A carrier's mass is the harmonic mean over directions.", "The distance to the next band is the least at one k-point, among the states within 0.1 eV of the edge.", "The moments are held in their order, which a real crystal may have lost at 300 K. Another order, even of nearly the same energy, can halve or double a heavy mass.", "Values are capped at 50 mₑ. A heavier mass is only rough, and the interpolation's noise can make it far too light.", "These masses can depend strongly on the U, and with the same U two codes differed by a quarter in one of our tests. Real carriers in such a crystal may hop as small polarons, which are left out.", "The remaining notes are on the crystal's structure and ground state.", "In our tests on oxides, the gap in r²SCAN with a U missed measured ones by 0.5 eV on average, and was about as often too wide as too narrow.", "r²SCAN+U can choose the wrong magnetic order, or give one to a crystal that really has none."], "caution": "Some of these results are doubtful; see the notes after them.", "structure": {"cell": {"a": 4.546, "b": 4.909, "c": 5.581, "alpha": 87.87, "beta": 87.43, "gamma": 85.61}, "sites": [["Mn", "1a", 0, 0, 0], ["Mn", "1a", 0.0123, 0.4994, 0.3125], ["Mn", "1a", 0.5049, 0.0023, 0.4891], ["Te", "1a", 0.5041, 0.4965, 0.7926], ["O", "1a", 0.2425, 0.1698, 0.2754], ["O", "1a", 0.2407, 0.6621, 0.0307], ["O", "1a", 0.2746, 0.1816, 0.7598], ["O", "1a", 0.2827, 0.6925, 0.5407], ["O", "1a", 0.7275, 0.3089, 0.5314], ["O", "1a", 0.729, 0.807, 0.7448], ["O", "1a", 0.7615, 0.331, 0.0219], ["O", "1a", 0.7684, 0.8351, 0.2599]], "relaxed_in": "r²SCAN+U (U = 1.7 eV on Mn)", "starting_structure": "a calculated one from the Open Quantum Materials Database"}, "values": {"electron_mass_mₑ": 3.0, "electron_masses_by_direction_mₑ": {"at 6° from [1−10]": 1.5, "at 10° from [11−1]": 3.1, "at 10° from [111]": 30}, "electron_density_of_states_mass_mₑ": 4.1, "effective_density_of_conduction_states_at_300_K_per_cm3": 2.1e+20, "distance_to_the_next_conduction_band_of_its_spin_eV": 0.29, "hole_mass_mₑ": 2.5, "hole_masses_by_direction_mₑ": {"at 20° from c": 1.2, "at 17° from [11−1]": 2.9, "at 6° from [1−10]": "over 50"}, "hole_density_of_states_mass_mₑ": 3.9, "effective_density_of_valence_states_at_300_K_per_cm3": 2e+20, "distance_to_the_next_valence_band_of_its_spin_eV": 0.36}, "ground_state": {"method": "r²SCAN+U", "program": "dft", "energy_above_hull_meV_per_atom": 29, "magnetic_order": "antiferromagnetic", "kind_of_order_is_decided_in_this_method": false}, "notes_on_the_results": {"notes": ["Holes: 1.18 mₑ at 20° from c, 2.92 at 17° from [11−1] and 52 at 6° from [1−10], with a harmonic mean of 2.47. Their density-of-states mass, with all bands and valleys, is 3.95 mₑ. At the edge's own wavevector, the next band of its spin lies 0.53 eV lower. Among the states within 0.1 eV of the edge, that vertical distance falls to about 0.36 eV.", "The gap of these bands, 0.92 eV, is well under HSE06's, 2.23, but HSE06 can overstate the gaps of such compounds, so either may be the nearer.", "The magnetic cell is twice as large as the crystal's primitive cell. That folds the bands, so the next band can be the same one, brought from another wavevector.", "The remaining notes are on the crystal's structure and ground state.", "The magnetic order is undecided, since the lowest states are too close to rank with confidence.", "The gap depends on the order: in r²SCAN+U and on the same k-points, another state, with a net moment of 11.0 μB per formula unit, has a gap that is 0.70 eV narrower."]}, "run_times": {"this_property": ["r²SCAN+U single point with band energies, 5 runs (24 atoms, 192 k-points, spin-polarised): from 90 s (bands at 114 k-points) to 5.0 min (bands at 297 k-points) on 16 vCPUs (AMD EPYC), summing to 14 min.", "BoltzTraP2, band interpolation and Boltzmann transport (24 atoms, 8 bands, 639 irreducible k-points): 9 s on 4 vCPUs (Intel Xeon).", "Together these used 3.7 vCPU-hours."]}}